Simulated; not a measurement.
{"formula": "Ca2NiRh4B4", "space_group": "Fmmm", "property": "optical response and colour of a metal", "method": {"name": "r²SCAN", "program": "dft", "known_error": "In our tests on 21 metals, its reflectance near 633 nm missed the measured one by 4 percentage points in the median, but by 19 to 28 in copper, TiN and AuAl₂, and in an earlier test by 38 in VN."}, "notes": ["The spectrum is that of independent particles, without local fields or spin–orbit coupling. The free electrons' damping isn't calculated, but taken as 0.1 eV. The transitions between bands are smeared by 0.1 eV, and their lifetimes, which would smooth peaks and dips, are left out.", "A reflectance is a flat surface's at normal incidence, and the colour is that of its mirror reflection in daylight. They and ε are means over polarisations. The film is free-standing and has that mean ε, and the sunlight is AM1.5G. The sphere is far smaller than the wavelength, and a value for a range is a mean over photon energy.", "The lowest plasmon is taken as the first energy at which ε₁ rises through zero with an ε₂ under 2, or under 5 if that zero is sharp. The strongest peak of energy loss can lie far higher. Over 8 eV ε₁ often grazes zero, so the plasmon can be many eV wide, and another zero could have counted. Its energy hasn't been tested against measurement."], "structure": {"cell": {"a": 5.484, "b": 9.314, "c": 11.225}, "sites": [["Ca", "8i", 0, 0, 0.3596], ["Ni", "4a", 0, 0, 0], ["Rh", "8e", 0.25, 0.25, 0], ["Rh", "8f", 0.25, 0.25, 0.25], ["B", "16m", 0, 0.1554, 0.1294]], "relaxed_in": "r²SCAN", "starting_structure": "a calculated one, made by putting other elements into a structure from the Materials Project or the Crystallography Open Database and relaxing it with the learned potential PET-OMat"}, "values": {"unscreened_plasma_energy_of_free_electrons_eV": 2.13, "least_unscreened_plasma_energy_over_polarisations_eV": 2.03, "polarisation_of_plasmon_and_onset": "none, as they are those of the mean ε", "lowest_plasmon_eV": 12.93, "interband_onset_eV": null, "reflectance_percent": {"450 nm": 44, "550 nm": 52, "633 nm": 58, "650 nm": 59}, "permittivity_at_633_nm": {"ε1": -2.3, "ε2": 22}, "interband_ε2": {"0.5 eV": 25, "0.75 eV": 28, "1 eV": 25, "1.25 eV": 25, "1.5 eV": 30, "2 eV": 21, "3 eV": 11, "5 eV": 7.7}, "plasmonic_quality_−ε1/ε2_at_633_nm": 0.1, "colour_CIELAB": {"L*": 77, "a*": 2, "b*": 8, "C*": 8}, "sunlight_absorbed_by_an_opaque_piece_percent": 47, "daylight_through_a_10_nm_film_percent": 26, "width_of_hyperbolic_range_eV": 0.0, "absorption_of_a_small_sphere_in_water_um2_per_um3": {"400 to 700 nm": 18, "700 to 1350 nm": 3.7}, "mean_interband_ε2_from_800_to_2500_nm": 27}, "ground_state": {"method": "r²SCAN", "program": "dft", "energy_above_hull_meV_per_atom": 5, "magnetic_order": "none"}, "notes_on_the_results": {"notes": ["The free electrons' plasma energy is 2.13 eV (2.2 along a, 2.0 along b and 2.1 along c). The mean ε₁ first rises through zero at 0.30 eV, but with an ε₂ of 34 that is too damped to count as a plasmon. The lowest zero that is sharp, or has little loss, is the plasmon at 12.93 eV.", "Up to 8 eV, the mean ε₂ of the transitions between bands has local peaks of 31 at 0.6 eV and 32 at 1.6 eV. It is already over 1 at 0.3 eV, the lowest energy that is looked at, so no onset is given. A clear window, in which it stays under 1 just above the plasmon, is looked for only where the plasmon lies under 5 eV.", "At 633 nm, depending on the polarisation, it reflects 58% along a, 55% along b and 60% along c, a contrast of 4 points by the unrounded values.", "The absorption of a small sphere of it in water has no strong, clear peak between 0.5 and 5 eV, but rises to 48 μm² per μm³ by 5 eV. The sphere's plasmon needs ε₁ near −3.5 and a small ε₂.", "From 5.57 eV to 8 eV, the highest that is looked at, ε₁ is negative for one polarisation and positive for another, and that is the widest of several such stretches. But to count as hyperbolic it has to be larger in size than ε₂ in both, and no such range is 0.05 eV wide. Within that stretch it comes nearest at 6.80 eV, where ε is −0.98 + 5.6i along a, 1.4 + 6.7i along b and −1.0 + 5.9i along c."]}, "run_times": {"this_property": ["r²SCAN single point with independent-particle optics (11 atoms, 384 k-points, 192-point k-mesh for the optics, 141 bands, k·p interpolation between the k-points): 79 s on 4 vCPUs (AMD EPYC)."]}}